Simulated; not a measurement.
{"formula": "RbK2BN2", "space_group": "I4/mmm", "property": "band gap", "method": {"name": "HSE06, without phonons or spin–orbit coupling, but for the values that name the coupling", "program": "dft", "known_error": "In our tests on 150 semiconductors to which it gave 1 to 4 eV, HSE06 missed the measured gap by 0.3 eV on average, and was up to about 1 eV too narrow in ionic ones."}, "notes": ["HSE06's band edges were sought on its k-mesh, at points where the ground state's bands lie at or near their edges, and where its own levels pointed to a narrower gap. So a place that symmetry doesn't fix is usually taken from those bands, and is only rough.", "Coordinates of k are in the reciprocal axes of the conventional cell."], "structure": {"cell": {"a": 4.592, "c": 11.552}, "sites": [["Rb", "2a", 0, 0, 0], ["K", "4d", 0, 0.5, 0.25], ["B", "2b", 0, 0, 0.5], ["N", "4e", 0, 0, 0.3831]], "relaxed_in": "r²SCAN", "starting_structure": "a calculated one from the Alexandria database"}, "values": {"band_gap_eV": 2.53, "gap_type": "indirect, but nearly direct", "valence_top_at": "near k = (0.17, 0.17, 0)", "conduction_bottom_at": "Γ", "least_direct_gap_eV": 2.55, "least_direct_gap_at": "Γ", "band_gap_with_spin_orbit_eV": 2.54}, "ground_state": {"method": "r²SCAN", "program": "dft", "energy_above_hull_meV_per_atom": 15, "band_gap_eV": 1.91, "magnetic_order": "none"}, "notes_on_the_results": {"notes": ["The gap with spin–orbit coupling is HSE06's, plus the 0.01 eV that the coupling adds to the gap in r²SCAN on this structure."]}, "run_times": {"this_property": ["HSE06 single point with band energies (6 atoms, 75 k-points, bands at 5 k-points): 10 s on 16 vCPUs (Intel Xeon).", "r²SCAN+SOC single point with band energies (6 atoms, 75 k-points, with a search for the band edges over many further k-points): 7 s on 16 vCPUs (Intel Xeon).", "Together these used 4.5 vCPU-minutes.", "Of these, the runs added for a study of the band edges with spin–orbit coupling (methods run: r²SCAN+SOC) used 1.9 vCPU-minutes.", "A calculation may also rest on runs that weren't added for it."]}}